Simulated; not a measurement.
{"formula": "Ba4PtSeBr2", "space_group": "P2/m", "property": "plasma frequency and Fermi velocity", "method": {"name": "r²SCAN+rVV10", "program": "The DFT code and BoltzTraP2 26.3.1", "known_error": "In our tests on 28 metals, its plasma frequencies missed the measured ones by 13% in the median and were mostly too high, most of all in the magnets Fe and FeSn, at 1.7 and 2.6 times the measured."}, "notes": ["BoltzTraP2 interpolated the bands from 1513 irreducible k-points. The sums over the Fermi surface are at 300 K, without spin–orbit coupling. The plasma frequency is Drude's, unscreened. All electrons are taken to have one mean free path λ, which isn't calculated. Correlations that make electrons heavier are left out.", "These are the figures of the magnetic order that is given, and can change much with that order."], "caution": "The crystal's structure or ground state is in some doubt; see the notes after the results.", "structure": {"cell": {"a": 8.208, "b": 4.531, "c": 8.269, "beta": 108.43}, "sites": [["Ba", "2m", 0.2501, 0, 0.7728], ["Ba", "2n", 0.2227, 0.5, 0.2134], ["Pt", "1a", 0, 0, 0], ["Se", "1e", 0.5, 0.5, 0], ["Br", "1f", 0, 0.5, 0.5], ["Br", "1g", 0.5, 0, 0.5]], "relaxed_in": "r²SCAN+rVV10", "starting_structure": "a calculated one from the Alexandria database"}, "values": {"plasma_frequency_eV": 1.56, "rms_fermi_velocity_1e5_m_per_s": 2.94, "resistivity_times_mean_free_path_1e-16_ohm_m2": 63.3, "lowest_plasma_frequency_eV": 0.69, "highest_plasma_frequency_eV": 2.33, "resistivity_times_mean_free_path_along_best_axis_1e-16_ohm_m2": 30.1, "resistivity_times_mean_free_path_along_worst_axis_1e-16_ohm_m2": 234, "spin_polarisation_of_current_percent": 32}, "ground_state": {"method": "r²SCAN+rVV10", "program": "dft", "energy_above_hull_meV_per_atom": 37, "magnetic_order": "ferromagnetic", "kind_of_order_is_decided_in_this_method": false}, "notes_on_the_results": {"notes": ["The plasma frequency is 2.33 eV along b, 1.16 along [101] and 0.69 along [10−1], with a root mean square of 1.56.", "The resistivity times λ is 30.1 × 10⁻¹⁶ Ω m² along b, 101 along [101] and 234 along [10−1], with a harmonic mean of 63.3.", "The mean plasma frequency is 1.26 eV for the majority spin and 0.91 eV for the minority spin, which add in squares. In these sums the two spins have 0.29 and 0.10 states per eV and atom, with root-mean-square velocities of 2.76 and 3.42 × 10⁵ m/s. With one relaxation time, the current's spin polarisation is 32%, in favour of the majority spin.", "The remaining notes are on the crystal's structure and ground state.", "The magnetic order is undecided, since a rougher run with opposed spins, which are slight within the atomic spheres, ended near or below parallel spins and wasn't followed up. DFT often gives a metal weak moments that the real one lacks, so this one's may not be real."]}, "run_times": {"this_property": ["r²SCAN+rVV10 single point with band energies, 8 runs (8 atoms, 300 k-points, spin-polarised): from 30 s (bands at 320 k-points) to 77 s (bands at 534 k-points) on 16 vCPUs, summing to 6.5 min.", "BoltzTraP2, band interpolation and Boltzmann transport, 4 runs (8 atoms, 7 bands): from 2 s (78 irreducible k-points) to 9 s (1,513 irreducible k-points) on 4 vCPUs (AMD EPYC), summing to 18 s.", "Together these used 1.7 vCPU-hours."]}}